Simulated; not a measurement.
{"formula": "MgBeSn2As4", "space_group": "I-4", "property": "point defect", "of": {"defect": "Li on Mg's site"}, "method": {"name": "r²SCAN+rVV10 supercell at one k-point, searched from several starting structures in PBEsol, corrected for its size, and set against HSE06's band edges", "program": "VASP 6.6.1, with our DFT code for the band edges and the permittivity, and pydefect 0.10.1 for the correction", "known_error": "Twenty-four acceptors' levels were 0.26 eV from measured ones on average, and mostly too deep, and localised holes were up to 0.8 eV too deep; formation energies were 0.5 eV off for Schottky and Frenkel pairs, nearly all in halides, and a like calculation of neutral oxygen vacancies was 0.8 eV off."}, "notes": ["Charges from +1 to −1 were calculated, in a supercell of 48 atoms whose images lie 10.9 Å apart. There, at one mean-value k-point, away from Γ, VASP relaxed seven defect structures with PBEsol, and then, with r²SCAN+rVV10, the best at each charge that the defect held. A relaxation stops, often at its first step in the second functional, once it is predicted to gain under 4 meV more in the first or 8 meV in the second, and that gain is counted. One that runs out of steps may have up to 50 meV left. The size correction (after Kumagai and Oba) uses a static permittivity of 13.0 to 13.3 by axis.", "Only the nearest neighbours are listed, so longer bonds may be left out.", "The remaining notes are on the crystal's structure and ground state.", "With spin–orbit coupling a gap in r²SCAN+rVV10 is usually too narrow, so it needn't be nearer the real one than the gap without."], "caution": "Some of these results are doubtful; see the notes after them.", "values": {"host_band_gap_eV": 1.27, "stable_charges": [0, -1], "further_charges_may_be_stable": true, "transition_levels": [{"charges": "0/-1", "above_valence_band_eV": 0.07, "below_conduction_band_eV": 1.2}], "formation_energy_with_fermi_level_at_valence_band_top_eV": {"0": 0.95, "-1": 1.01}, "formation_energy_with_fermi_level_in_mid_gap_eV": 0.38, "growth_for_these_energies": {"favours_the_defect": "most", "chemical_potentials_from_elements_at_0_K_eV": {"Li": -1.23, "Mg": -1.4}, "in_equilibrium_with": ["the phases into which the crystal would decompose, in its place", "solid MgSnAs₂ from the Materials Project", "solid SnAs from the Materials Project", "solid SnAs₃ (structure by analogy)", "solid LiMgAs from the Materials Project"]}, "unpaired_electrons": {"0": 1, "-1": 0}}, "structure": {"cell": {"a": 5.787, "c": 11.729}, "sites": [["Mg", "2a", 0, 0, 0], ["Be", "2c", 0, 0.5, 0.25], ["Sn", "2b", 0, 0, 0.5], ["Sn", "2d", 0, 0.5, 0.75], ["As", "8g", 0.2217, 0.273, 0.1341]], "relaxed_in": "r²SCAN+rVV10", "starting_structure": "a calculated one from the Open Quantum Materials Database"}, "ground_state": {"method": "r²SCAN+rVV10", "program": "our DFT code", "energy_above_hull_meV_per_atom": 23, "magnetic_order": "none"}, "notes_on_the_results": {"notes": ["Aligned by the mean electrostatic potential, HSE06's valence-band top lies 0.18 eV below r²SCAN+rVV10's, and its conduction-band bottom 0.17 eV above r²SCAN+rVV10's, whose gap is 0.91 eV with the supercell's settings. These values leave out spin–orbit coupling, which narrows the ground state's gap by 0.10 eV. Unless it is said below, a deep level stays put while those edges move, so its depth changes by that edge's shift.", "At the level (0/−1) the hole is localised on a pair of As that were 4.24 Å apart, though it is at the point of spreading. Its energy is taken from the orbital that it empties, in the distorted cell with that orbital filled, since r²SCAN would spread it out, and moves with the valence-band top from r²SCAN to HSE06. In our tests holes that spread this far over their neighbours came out 0.2 to 0.3 eV too deep in a cell of the usual size. So this acceptor may really be shallow. It isn't known whether the defect can turn positive, since no starting structure put a second hole into the first one's distortion.", "At a charge of −1, it has 4 As at 2.46 Å, where Mg had 4 As at 2.57 Å. At a charge of 0 the defect has the localised hole. It is shared by two As, which close from 4.24 to 3.96 Å and hold 32% and 13% of its orbital.", "These energies put the crystal 23 meV per atom above its competing phases of other formulas, which is within the functional's error, so it is taken as level with them, which narrows the chemical potentials' range or fixes them.", "These further numbers aren't settled. The distortion that traps the hole costs 0.36 eV, so that its light would peak at 0.84 eV.", "With the Fermi level less than 0.25 eV below the conduction-band bottom its energy is below zero, so it would form until it had pushed the Fermi level back.", "The remaining notes are on the crystal's structure and ground state.", "At its size, the gap in r²SCAN+rVV10 is typically 20 to 40% too narrow, by our tests, and can be under half the real one."]}, "run_times": {"this_property": ["Our DFT code, r²SCAN single point, 2 runs (8 atoms): 7 s (200 k-points) and 8 s (4×4×4 k-mesh) on 4 vCPUs.", "Our DFT code, r²SCAN single point with band energies, 2 runs (8 atoms, 128 k-points): 10 s (bands at 8 k-points) and 16 s (bands at 97 k-points) on 4 vCPUs.", "Our DFT code, HSE06 single point with band energies (8 atoms, 75 k-points, bands at 2 k-points): 49 s on 16 vCPUs (AMD EPYC).", "Our DFT code, r²SCAN single point with band energies (8 atoms, 5×5×5 k-mesh, bands at 4 k-points): 8 s on 4 vCPUs (Intel Xeon 6975P-C).", "Our DFT code, r²SCAN DFPT Γ-point phonons, permittivity and Born charges with their ground state (8 atoms, 128 k-points, 9×9×9 k-mesh for the density and further k-points of its own for the field's response): 9.2 min on 4 vCPUs (Intel Xeon Platinum 8259CL).", "pydefect, finite-size charge corrections, 9 runs: 2 to 3 s each on 4 vCPUs (AMD EPYC), summing to 23 s.", "Its runs, timed or not, include those on the perfect crystal, and any on an element, but not those behind its hull of competing phases."]}}